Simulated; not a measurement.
{"formula": "CsCmW2O8", "space_group": "C2/c", "property": "band gap", "method": {"name": "HSE06, without phonons or spin–orbit coupling, but for the values that name the coupling", "program": "dft", "known_error": "We have no test on such magnets, and in our tests on four magnetic dioxides of actinides HSE06 missed the measured gap by 0.3 eV on average."}, "notes": ["HSE06's band edges were sought on its k-mesh, at points where the ground state's bands lie at or near their edges, and where its own levels pointed to a narrower gap. So a place that symmetry doesn't fix is usually taken from those bands, and is only rough.", "That is with the moments along c, and is only an estimate, since a magnet's band edges may be other states in the two methods.", "Coordinates of k are in the reciprocal axes of the conventional cell.", "The remaining notes are on the crystal's structure and ground state.", "Rough estimates, from structures that learned potentials relaxed, put some other structures of this formula higher, and DFT didn't calculate them.", "Nearly all the compounds of Cm from which the hull is built are copies of like elements' compounds, so a missing competing phase is likelier than usual.", "r²SCAN can choose the wrong magnetic order, or give one to a crystal that really has none."], "structure": {"cell": {"a": 10.857, "b": 10.76, "c": 7.683, "beta": 130.32}, "sites": [["Cs", "4e", 0, 0.1959, 0.25], ["Cm", "4e", 0, 0.7735, 0.25], ["W", "8f", 0.1908, 0.4974, 0.7275], ["O", "8f", 0.0235, 0.3949, 0.9721], ["O", "8f", 0.1367, 0.0765, 0.7019], ["O", "8f", 0.1842, 0.4341, 0.4312], ["O", "8f", 0.2298, 0.1554, 0.1368]], "relaxed_in": "r²SCAN", "starting_structure": "a guess, made by putting other elements into another crystal's structure, with its cell estimated from like compounds, by learned potentials and a fit to DFT's volumes"}, "values": {"band_gap_eV": 5.04, "gap_type": "indirect, but nearly direct", "valence_top_at": "near k = (0.17, 0, 0.27)", "conduction_bottom_at": "near k = (0, 0.37, 0)", "least_direct_gap_eV": 5.05, "least_direct_gap_at": "Γ", "band_gap_with_spin_orbit_eV": 4.4}, "ground_state": {"method": "r²SCAN", "program": "dft", "energy_above_hull_meV_per_atom": 0, "band_gap_eV": 3.65, "band_gap_with_spin_orbit_eV": 3.02, "magnetic_order": "antiferromagnetic"}, "notes_on_the_results": {"notes": ["The gap with spin–orbit coupling is HSE06's, less the 0.64 eV that the coupling takes from the gap in r²SCAN on this structure."]}, "run_times": {"this_property": ["HSE06 single point with band energies (24 atoms, 16 k-points, bands at 5 k-points, spin-polarised): 2.9 min on 16 vCPUs (AMD EPYC)."]}}